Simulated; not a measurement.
{"formula": "NdRhO3", "space_group": "Pnma", "property": "large polarons", "method": {"name": "r²SCAN, by Fröhlich's model and Feynman's solution of it, from the band masses, the Born charges and the vibrations at Γ", "program": "our DFT code", "known_error": "In our tests on six simple semiconductors and halides, the electrons' coupling lay within 20% of the value that follows from measurements in five (listed by Devreese, arXiv:cond-mat/0004497) and was half of it in CuCl (whose measured phonon we took from memory), and holes, edges of d or f bands and compounds of Pb, Bi or Po weren't tested; none of those tests used our PAW files with 4f in the core."}, "notes": ["With 4f held in the core, the band edges are those of the other electrons, and the real crystal may have a 4f level between them.", "Masses are in electron masses, at the polar phonons' energy from each band edge, and α is the Fröhlich coupling. The model leaves out short-range forces, which can trap a carrier whatever its α.", "Here k is in the reciprocal vectors of the cell that is given.", "The remaining notes are on the crystal's structure and ground state.", "Nd is calculated as trivalent, with its 4f electrons held in the core, so their moment and levels are left out. Its PAW file is pslibrary's, regenerated with an added f projector that was set by agreement with VASP."], "caution": "Some of these results are doubtful; see the notes after them.", "values": {"electron_frohlich_coupling": 1.84, "electron_polaron_binding_meV": 86, "electron_polaron_mass_m_e": 4.0, "hole_frohlich_coupling": 1.3, "hole_polaron_binding_meV": 60, "hole_polaron_mass_m_e": 2.3, "mean_longitudinal_polar_phonon_meV": 46}, "structure": {"cell": {"a": 5.825, "b": 7.792, "c": 5.367}, "sites": [["Nd", "4c", 0.0759, 0.25, 0.4755], ["Rh", "4a", 0, 0, 0], ["O", "4c", 0.4667, 0.25, 0.6086], ["O", "8d", 0.1965, 0.5525, 0.6859]], "relaxed_in": "r²SCAN", "starting_structure": "a measured one from the Crystallography Open Database"}, "ground_state": {"method": "r²SCAN", "program": "our DFT code", "energy_above_hull_meV_per_atom": 0, "magnetic_order_without_4f_moments": "none"}, "notes_on_the_results": {"notes": ["ε∞ is 9.13 and ε₀ is 17.8, and 1/ε∞ − 1/ε₀, as a mean over directions, is 0.0535. The longitudinal polar modes that screen most lie between 23 and 77 meV. One mean stands for them only roughly.", "Electrons, at Γ: the conductivity mass is 2.4, and α uses ⟨√m⟩² = 3.6, over 2 bands. Summed over the polar modes, α is 1.84, and with a mean phonon of 46 meV the length √(ħ/2mω) is 4.8 Å. The polaron is bound by 85.9 meV, and its mass is 4.0. With the band's anisotropy, the coupling is taken to add to the polaron's mass as α = 2.51 would in a round band. The bands' mixing, which is left out, would make the polaron heavier. By direction and band, the masses run from about 1.6 to 62 or more, so one mass stands for them only roughly. So heavy a carrier, with so short a length, may really be a small polaron, which this model doesn't describe. Another valley at a point near k = (0.3, 0, 0.31), 0.12 eV further from the gap, is left out.", "Holes, at Γ: the conductivity mass is 1.8, and α uses ⟨√m⟩² = 1.8. Summed over the polar modes, α is 1.30, and with a mean phonon of 46 meV the length √(ħ/2mω) is 6.7 Å. The polaron is bound by 60.2 meV, and its mass is 2.3.", "With so narrow a calculated gap, ε∞ and a light band's mass can be far off, and the polarons' values with them.", "The remaining notes are on the crystal's structure and ground state.", "In our tests on compounds of Rh, Ir, Pd, Pt or Au with oxygen or a halogen, so narrow a gap in r²SCAN was typically 45 to 65% narrower than HSE06's, which may itself be too wide."]}, "run_times": {"this_property": ["Our DFT code, r²SCAN DFPT Γ-point phonons, permittivity and Born charges with their ground state (20 atoms, 96 k-points, 384-point k-mesh for the field's response in a reduced basis): 17 min on 16 vCPUs (Intel Xeon).", "Our DFT code, r²SCAN single point with band energies (20 atoms, 96 k-points, bands at 56 k-points): 12 s on 16 vCPUs (Intel Xeon).", "Our DFT code, r²SCAN single point with band energies, 3 runs (20 atoms, 96 k-points, bands at 14 k-points): 19 to 40 s each on 4 vCPUs (Intel Xeon), summing to 97 s.", "Together these used 4.7 vCPU-hours."]}}